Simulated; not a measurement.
{"formula": "Ca3In2Si3O12", "space_group": "Ia-3d", "property": "doping limits", "method": {"name": "r²SCAN supercells of the charged native defects, at one k-point, corrected for their size, and set against HSE06's band edges", "program": "VASP 6.6.1, with our DFT code for the band edges and the permittivity, and pydefect 0.10.1 for the correction", "known_error": "Where two crystals' limits differed by 0.75 eV or more, the one with the lower value had reached the higher measured carrier density in 26 of 26 p-type pairs, mostly against three oxides, and 36 of 47 n-type ones, and in wide gaps the limits can be too hopeful by 0.7 eV or more."}, "notes": ["A limit is the Fermi level at which the first of these native defects costs nothing, and says nothing of whether a dopant dissolves or is shallow.", "The remaining notes are on the crystal's structure and ground state.", "The gap in r²SCAN is typically 20 to 30% too narrow, by our tests."], "caution": "Some of these results are doubtful; see the notes after them.", "values": {"host_band_gap_eV": 5.66, "p_type_limit_above_valence_band_eV": 1.21, "n_type_limit_below_conduction_band_eV": 0.87, "growth_for_these_limits": "the best for each doping"}, "structure": {"cell": {"a": 12.331}, "sites": [["Ca", "24c", 0.125, 0, 0.25], ["In", "16a", 0, 0, 0], ["Si", "24d", 0.375, 0, 0.25], ["O", "96h", 0.0404, 0.0528, 0.6611]], "relaxed_in": "r²SCAN", "starting_structure": "a calculated one from the Materials Project"}, "ground_state": {"method": "r²SCAN", "program": "our DFT code", "energy_above_hull_meV_per_atom": 0, "magnetic_order": "none"}, "notes_on_the_results": {"notes": ["The limits are from vacancies of Ca, In, Si and O; the vacancy of a whole SiO₄ ion; interstitial Ca, In, Si and O; the antisites O on Ca, O on Si, O on In, Ca on O, Si on O, Si on Ca, Si on In, In on O, In on Ca, Ca on In and In on Si. Net charges are in brackets, with any spin. With its electrons paired, each is taken at its usual charges, or, if it has none, at growing charges of both signs, up to one that is too great for it, and beyond 4 only as far as its ions' full charges lead. Unpaired electrons are tried where one of those states has a level for them. A listed state needn't be the defect's stable one anywhere in the gap, and at a high charge may include carriers that the host traps beside it. No molecular ion was calculated as an interstitial. The supercell has 80 atoms, and its images lie 10.7 Å apart. There, at one mean-value k-point, away from Γ, VASP relaxed 126 defect structures with PBEsol, and then, with r²SCAN, each defect's best at each charge that it held. A relaxation stops, often at its first step in the second functional, once it is predicted to gain under 4 meV more in the first or 8 meV in the second, and that gain is counted. One that runs out of steps may have up to 50 meV left. The size correction (after Kumagai and Oba) uses a static permittivity of 9.6.", "Aligned by the mean electrostatic potential, HSE06's valence-band top lies 0.81 eV below r²SCAN's, and its conduction-band bottom 0.27 eV above r²SCAN's, whose gap is 4.59 eV with the supercell's settings. The chemical potentials are bounded by the crystal's competing phases, calculated in our DFT code with r²SCAN at 0 K, and by O₂ at 1000 K and 1 bar, with free energies from CODATA and the NIST-JANAF tables. Any lower form of its own formula is ignored.", "p-type limit: 1.21 eV, counted from the valence-band top into the gap. With the Fermi level there, In on Ca (+) costs nothing. This is in the growth that favours p-type doping most, with chemical potentials, counted from the elements at 0 K, of −5.78 eV for Ca, −3.14 eV for In, −7.32 eV for Si and −1.10 eV for O, in equilibrium with O₂ gas at 1000 K and 1 bar, solid Ca₂SiO₄ from the Materials Project and solid Ca₈Si₅O₁₈ from the Materials Project.", "In that growth, with the Fermi level at the valence-band top, the formation energies, in the order in which the donors would pin it, are −1.21 eV for In on Ca (+), −3.87 eV for the SiO₄ vacancy (4+), −1.89 eV for the O vacancy (2+), −0.52 eV for Si on In (+), −1.49 eV for Ca on O (4+), −1.13 eV for In on O (5+), −0.76 eV for interstitial Si (4+), −0.56 eV for the SiO₄ vacancy (3+, spin 1/2), −0.34 eV for In on O (4+, spin 1/2), −0.13 eV for Si on O (6+), 0.54 eV for In on O (3+), 1.52 eV for Si on O (5+, spin 1/2), 1.36 eV for Ca on O (3+, spin 1/2), 1.98 eV for Si on O (4+), 1.60 eV for interstitial In (3+), 1.15 eV for Si on Ca (2+), 1.43 eV for interstitial Ca (2+), 3.26 eV for interstitial Si (3+, spin 1/2), 3.44 eV for interstitial In (2+, spin 1/2), 1.75 eV for the O vacancy (+, spin 1/2), 5.82 eV for Si on O (3+, spin 1/2), 4.59 eV for Ca on O (2+), 4.71 eV for In on O (2+, spin 1/2), 6.36 eV for O on In (2+, spin 3/2), 6.49 eV for O on Ca (2+, spin 1), 6.66 eV for O on Si (2+, spin 1), 8.02 eV for Si on O (2+), 4.65 eV for Si on Ca (+, spin 1/2), 6.08 eV for interstitial In (+), 6.17 eV for O on Ca (+, spin 1/2), 6.35 eV for O on Si (+, spin 1/2), 7.10 eV for O on In (+, spin 1), 8.43 eV for In on O (+) and 11.88 eV for Si on O (+, spin 1/2). Where a defect costs more at a greater charge, by these energies it never takes that charge with the Fermi level in the gap. In on Ca (+) has 8 O at 2.29 to 2.46 Å, where Ca had 8 O at 2.41 to 2.52 Å.", "n-type limit: 0.87 eV, counted from the conduction-band bottom into the gap. With the Fermi level there, Ca on In (−) and the Ca vacancy (2−) cost nothing. This is in the growth that favours n-type doping most, with chemical potentials, counted from the elements at 0 K, of −4.17 eV for Ca, 0.00 eV for In, −2.70 eV for Si and −3.18 eV for O, in equilibrium with elemental In and solid SiO₂ from the Materials Project.", "In that growth, with the Fermi level at the conduction-band bottom, the formation energies, in the order in which the acceptors would pin it, are −0.87 eV for Ca on In (−), −1.74 eV for the Ca vacancy (2−), −1.40 eV for the In vacancy (3−), 0.11 eV for In on Si (−), 0.61 eV for O on Ca (4−), 0.41 eV for interstitial O (2−), 1.24 eV for O on In (5−), 1.46 eV for the Si vacancy (4−), 0.37 eV for In on Ca (−), 0.93 eV for In on Si (2−, spin 1/2), 1.83 eV for O on Ca (3−, spin 1/2), 2.06 eV for In on Si (3−), 3.30 eV for O on In (4−, spin 1/2), 5.01 eV for O on Si (6−), 2.06 eV for the In vacancy (2−, spin 1/2), 3.47 eV for the Si vacancy (3−, spin 1/2), 5.80 eV for O on Si (5−, spin 1/2), 3.69 eV for O on In (3−), 6.02 eV for O on Si (4−), 3.30 eV for O on Ca (2−), 2.21 eV for the Ca vacancy (−, spin 1/2), 6.91 eV for O on Si (3−, spin 1/2), 10.08 eV for Si on O (4−), 8.07 eV for In on O (3−), 2.88 eV for interstitial O (−, spin 1/2), 6.25 eV for O on In (2−, spin 1/2), 9.42 eV for Si on O (3−, spin 1/2), 7.58 eV for In on O (2−, spin 1/2), 8.31 eV for Si on O (2−), 8.93 eV for O on Si (2−), 11.14 eV for Ca on O (2−), 6.41 eV for O on Ca (−, spin 1/2), 7.46 eV for In on O (−), 8.60 eV for Si on O (−, spin 1/2), 9.43 eV for O on In (−) and 11.31 eV for O on Si (−, spin 1/2). Where a defect costs more at a greater charge, by these energies it never takes that charge with the Fermi level in the gap. Ca on In (−) has 6 O at 2.27 Å, where In had 6 O at 2.15 Å.", "HSE06 often falls short in a gap this wide. DD-RSH-CAM, a hybrid whose exact exchange follows the crystal's screening in r²SCAN, puts the band edges 7.5 eV apart, by our DFT code and without spin–orbit coupling. In oxides that is often 0.5 eV or more too wide. With its edges in place of HSE06's, the same defects would give a p-type limit of 2.57 eV and an n-type limit of 1.37 eV. In our tests on four oxides and nitrides, published n-type limits lay within about 0.2 eV of DD-RSH-CAM's, and three p-type ones between the two hybrids'.", "O on Ca (4+), O on Ca (3+), O on Si (4+), O on Si (3+), O on In (3+) and Si on Ca (3+) are left out, since each doesn't hold that charge here, and takes electrons from the valence band or from distant atoms. Ca on O (4−), Ca on O (−) and Ca on O (3−) are left out, since each doesn't hold that charge here, and gives electrons to the conduction band or to distant atoms. Whether a defect holds a charge was tested only in PBEsol or r²SCAN, so a state that is left out might be held with the Fermi level between r²SCAN's band edge and HSE06's. A hole or an electron in a wide orbital that is made of a band's own states is taken to move with that band's edge from r²SCAN to HSE06. The formation energies above include that change, which is 0.81 eV for O on Ca (2+, spin 1), 0.81 eV for O on Si (2+, spin 1), 0.54 eV for In on Si (3−) and 0.27 eV for In on Si (2−, spin 1/2)."]}, "run_times": {"this_property": ["Our DFT code, r²SCAN single point (80 atoms, 3×3×3 k-mesh): 11 s on 16 vCPUs (AMD EPYC).", "Our DFT code, HSE06 single point (80 atoms, 2×2×2 k-mesh): 2.9 min on 32 vCPUs (AMD EPYC).", "Our DFT code, r²SCAN single point with band energies (80 atoms, 3×3×3 k-mesh, bands at 4 k-points): 12 s on 16 vCPUs (AMD EPYC).", "Our DFT code, r²SCAN DFPT Γ-point phonons, permittivity and Born charges with their ground state (80 atoms, 3×3×3 k-mesh, further k-points of its own for the field's response): 5.4 min on 16 vCPUs (AMD EPYC).", "pydefect, finite-size charge corrections, 203 runs: 1 to 5 s each on 4 vCPUs, summing to 8.1 min.", "Our DFT code, r²SCAN DFPT permittivity and Born charges with their ground state (80 atoms, 3×3×3 k-mesh, further k-points of its own for the field's response): 98 s on 16 vCPUs (AMD EPYC).", "Our DFT code, RPA@r²SCAN dielectric matrix at one q-point with its ground state (80 atoms, 1 k-point, 3,911 empty bands, 100 eV screening cutoff): 5.0 min on 16 vCPUs (AMD EPYC).", "Our DFT code, DD-RSH-CAM single point (80 atoms, 2×2×2 k-mesh): 3.7 min on 32 vCPUs (AMD EPYC).", "Its runs, timed or not, include those on the perfect crystal, and any on an element, but not those behind its hull of competing phases."]}}